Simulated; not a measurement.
{"formula": "NaH", "space_group": "Fm-3m", "property": "relaxed structure and ground state", "method": {"name": "r²SCAN0", "program": "dft", "in_general": "The crystal is relaxed with density functional theory in a plane-wave PAW code, using r²SCAN0, a hybrid of r²SCAN with a quarter of exact exchange, with spin. DFT starts from a learned potential's guess (PET-MAD or PET-OMat) where that lies near the starting structure, and from the starting structure too where the guess goes far. A few collinear magnetic orders are tried wherever a moment survives, and the relaxation keeps the starting symmetry unless such an order lowers it. All this is at 0 K, for perfectly ordered crystals, without zero-point energy, spin–orbit coupling, a Hubbard U or long-range dispersion forces. Here r²SCAN relaxes each crystal first and searches its magnetic orders. r²SCAN0 then relaxes it again on a coarser k-mesh, and its energy is corrected to the usual mesh by the change that r²SCAN shows between the two. In HSE06, where we tested it, that leaves an error of about 2 meV per atom in an insulator, and up to 20 in a metal. Where both functionals give a crystal no moments and a gap of over 0.15 eV, and r²SCAN shows that the coarser mesh displaces its structure, that is corrected in the same way."}, "structure": {"cell": {"a": 4.783}, "sites": [["Na", "4a", 0, 0, 0], ["H", "4b", 0.5, 0.5, 0.5]], "relaxed_in": "r²SCAN0", "starting_structure": "a measured one from the Crystallography Open Database", "before_relaxation": {"space_group": "Fm-3m", "cell": {"a": 4.88}, "sites": [["Na", "4a", 0, 0, 0], ["H", "4b", 0.5, 0.5, 0.5]]}}, "values": {"volume_Å3_per_atom": 13.68, "density_g_per_cm3": 1.46, "formation_energy_eV_per_atom": -0.3, "band_gap_eV": 5.97, "least_direct_gap_eV": 6.94, "magnetic_order": "none"}, "measured": ["Measured at an unlisted temperature: a = 4.880 Å (Wyckoff, Crystal Structures, volume 1, 1963; COD 9008680). The relaxed volume is 5.8% smaller."], "notes_on_the_results": {"notes": ["Relaxed NaH: space group Fm-3m, 2 atoms in the primitive cell, 13.68 Å³ per atom, 1.46 g/cm³", "Neighbours: Na has 6 H at 2.39 Å [NaH₆ octahedron]. H has 6 Na at 2.39 Å. The shortest Na–Na distance is 3.38 Å.", "Formation energy: −0.300 eV per atom, from bcc Na (space group Im-3m) and H₂ molecules.", "Magnetism: no moments.", "r²SCAN had relaxed the crystal to 13.77 Å³ per atom.", "Band gap (r²SCAN0): 5.97 eV, indirect, from W to L. The least direct gap is 6.94 eV, at L. On this structure r²SCAN's gap is 4.41 eV, and its least direct gap is 5.28 eV."]}, "run_times": {"this_calculation": ["r²SCAN single point, 4 runs (2 atoms): from 1 s (7×7×7 k-mesh, spin-polarised) to 1 s (5×5×5 k-mesh) on 4 vCPUs (Intel Xeon), summing to 4 s.", "r²SCAN relaxation (2 atoms, 7×7×7 k-mesh, 3 steps): 1 s on 4 vCPUs (Intel Xeon).", "r²SCAN0 relaxation (2 atoms, 5×5×5 k-mesh, 3 steps): 13 s on 16 vCPUs (AMD EPYC).", "r²SCAN single point with band energies, 2 runs (2 atoms, 7×7×7 k-mesh): 1 s (bands at 74 k-points) and 1 s (bands at 6 k-points) on 4 vCPUs (Intel Xeon).", "r²SCAN0 single point with band energies (2 atoms, 6×6×6 k-mesh, bands at 1 k-point): 3 s on 16 vCPUs (Intel Xeon).", "Together these used 4.7 vCPU-minutes."]}}